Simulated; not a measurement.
{"formula": "MgB9N", "space_group": "R-3m", "property": "point defect", "of": {"defect": "C on N's site"}, "method": {"name": "r²SCAN supercell at one k-point, searched from several starting structures in PBEsol, corrected for its size, and set against HSE06's band edges", "program": "VASP 6.6.1, with our DFT code for the band edges and the permittivity, and pydefect 0.10.1 for the correction", "known_error": "Twenty-four acceptors' levels were 0.26 eV from measured ones on average, and mostly too deep; formation energies were 0.5 eV off for Schottky and Frenkel pairs, nearly all in halides, and a like calculation of neutral oxygen vacancies was 0.8 eV off."}, "notes": ["Charges from +1 to −1 were calculated, in a supercell of 88 atoms whose images lie 9.2 Å apart. There, at one mean-value k-point, away from Γ, VASP relaxed seven defect structures with PBEsol, and then, with r²SCAN, the best at each charge that the defect held. A relaxation stops, often at its first step in the second functional, once it is predicted to gain under 4 meV more in the first or 8 meV in the second, and that gain is counted. One that runs out of steps may have up to 50 meV left. The size correction (after Kumagai and Oba) uses a static permittivity of 9.3 to 17.5 by axis.", "The remaining notes are on the crystal's structure and ground state.", "The gap in r²SCAN is typically 20 to 30% too narrow, by our tests."], "caution": "Some of these results are doubtful; see the notes after them.", "structure": {"cell": {"a": 5.478, "c": 19.987}, "sites": [["Mg", "6c", 0, 0, 0.1959], ["B", "18h", 0.1059, 0.8941, 0.5362], ["B", "18h", 0.1078, 0.8922, 0.0676], ["B", "18h", 0.1562, 0.8438, 0.6827], ["N", "6c", 0, 0, 0.3004]], "relaxed_in": "r²SCAN", "starting_structure": "a measured one from the Crystallography Open Database"}, "values": {"host_band_gap_eV": 2.37, "stable_charges": [1, 0, -1], "transition_levels": [{"charges": "+1/0", "above_valence_band_eV": 0.32, "below_conduction_band_eV": 2.05}, {"charges": "0/-1", "above_valence_band_eV": 1.64, "below_conduction_band_eV": 0.73}], "formation_energy_with_fermi_level_at_valence_band_top_eV": {"+1": -0.07, "0": 0.25, "-1": 1.89}, "formation_energy_with_fermi_level_in_mid_gap_eV": 0.25, "growth_for_these_energies": {"favours_the_defect": "most", "chemical_potentials_from_elements_at_0_K_eV": {"C": -0.48, "N": -3.24}, "in_equilibrium_with": ["solid MgB₇ from the Materials Project", "solid MgB₄ from the Materials Project", "solid MgB₁₂C₂ from the Materials Project"]}, "unpaired_electrons": {"+1": 0, "0": 1, "-1": 0}, "capture_of_a_carrier": {"charge_before": -1, "captures": "hole", "zero_phonon_line_eV": 1.64, "relaxation_energy_eV": 0.4, "mean_phonon_energy_meV": 89, "huang_rhys_factor": 4.5, "classical_barrier_to_nonradiative_capture_eV": 0.96, "emission_peak_if_radiative_eV": 1.24, "emission_width_at_300_K_eV": 0.46}}, "ground_state": {"method": "r²SCAN", "program": "our DFT code", "energy_above_hull_meV_per_atom": 0, "magnetic_order": "none"}, "notes_on_the_results": {"notes": ["Aligned by the mean electrostatic potential, HSE06's valence-band top lies 0.42 eV below r²SCAN's, and its conduction-band bottom 0.06 eV above r²SCAN's, whose gap is 1.89 eV with the supercell's settings. Unless it is said below, a deep level stays put while those edges move, so its depth changes by that edge's shift.", "At a charge of −1, it has 3 B at 1.54 Å, where N had 3 B at 1.52 Å. At a charge of 0, with one unpaired electron and 46% of the atoms' spin on one C, it has 3 B at 1.54 Å, where N had 3 B at 1.52 Å. At a charge of +1, it has 3 B at 1.53 Å, where N had 3 B at 1.52 Å.", "At a charge of −1 the defect can capture a hole from the valence-band top, which frees 1.64 eV. The atoms then move, by 0.6 amu^½ Å in mass-weighted distance, and give 0.40 eV to phonons, so the emission peaks at 1.24 eV. Of that relaxation, 0.16 eV is the correction for the cell's size, mostly for the ions' polarisation beyond it. The motion and its forces are only those within the cell. By the forces that set off that motion, the phonons' mean energy is 89 meV, and so the Huang–Rhys factor is 4.5. That makes the band 0.45 eV wide at half its height in the cold, and 0.46 eV at 300 K. The two states' parabolas cross 0.96 eV up, which is the classical barrier to capture without light. Any error in HSE06's gap passes into these energies. Stiff modes rule the phonons' mean energy, so the Huang–Rhys factor is a lower bound. In our tests in GaN, this method's emission peaks were 0.15 to 0.9 eV too low.", "N₂ is taken as no richer than at 1000 K and 1 bar, and all else is at 0 K. With the Fermi level less than 0.07 eV above the valence-band top, or less than 0.48 eV below the conduction-band bottom, its energy is below zero, so it would form until it had pushed the Fermi level back.", "The level (+1/0) lies inside r²SCAN's own valence band, and would leave the gap if it moved with that edge to HSE06's. Only the nearest neighbours are listed, so longer bonds may be left out."]}, "run_times": {"this_property": ["Our DFT code, r²SCAN single point (22 atoms, 108 k-points): 7 s on 4 vCPUs (Intel Xeon 6975P-C).", "Our DFT code, HSE06 single point with band energies (22 atoms, 108 k-points, bands at 3 k-points): 1.8 min on 16 vCPUs (Intel Xeon).", "Our DFT code, r²SCAN single point with band energies (22 atoms, 128 k-points, bands at 4 k-points): 5 s on 4 vCPUs (Intel Xeon 6975P-C).", "Our DFT code, r²SCAN DFPT Γ-point phonons, permittivity and Born charges with their ground state (22 atoms, 108 k-points, 108-point k-mesh for the density and further k-points of its own for the field's response): 21 s on 16 vCPUs (AMD EPYC).", "pydefect, finite-size charge corrections, 33 runs: 2 to 4 s each on 4 vCPUs (AMD EPYC), summing to 93 s.", "Its runs, timed or not, include those on the perfect crystal, and any on an element, but not those behind its hull of competing phases."]}}